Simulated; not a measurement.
{"formula": "CaZrF6", "space_group": "Cmme", "property": "electronic permittivity and Born charges", "method": {"name": "HSE06 perturbation theory, with the ions held, on the structure from r²SCAN", "program": "dft", "known_error": "In our tests of HSE06 on 19 crystals without moments, the electronic permittivity was typically 2% from the measured one, and at worst 35% too low."}, "notes": ["The indices and the reflectance, at normal incidence, hold well below the gap and above the vibrations, and the polarisability is by Clausius and Mossotti's relation. A single permittivity is a mean over directions, and the single index and the reflectance follow from the mean electronic permittivity. The principal indices are listed lowest first, and the birefringence is their spread.", "Tensors have x along a and y in the plane of a and b, and a Born tensor is that of the atom at its site's listed position, with a row for each direction of the field. An element's sites are numbered in the structure's order.", "The remaining notes are on the crystal's structure and ground state.", "The gap of a halide in r²SCAN is typically 25 to 35% too narrow, by our tests."], "caution": "Some of these results are doubtful; see the notes after them.", "values": {"electronic_permittivity": 2.32, "refractive_index": 1.52, "principal_refractive_indices": [1.523, 1.523, 1.528], "birefringence": 0.005, "reflectance_below_the_gap": 0.043, "electronic_polarisability_Å3_per_formula_unit": 7.48, "electronic_permittivity_tensor": [[2.33, 0, 0], [0, 2.32, 0], [0, 0, 2.32]], "born_charges_e": [{"site": "Ca", "mean": 2.62, "tensor": [[2.36, 0, 0], [0, 2.78, 0], [0, 0, 2.7]]}, {"site": "Zr", "mean": 4.59, "tensor": [[4.81, 0, 0], [0, 4.42, 0], [0, 0, 4.53]]}, {"site": "F1", "mean": -1.19, "tensor": [[-1.69, 0, 0], [0, -0.97, -0.31], [0, -0.35, -0.93]]}, {"site": "F2", "mean": -1.2, "tensor": [[-0.95, 0.22, -0.26], [0.27, -1.32, 0.66], [-0.25, 0.63, -1.34]]}]}, "structure": {"cell": {"a": 7.502, "b": 10.551, "c": 5.171}, "sites": [["Ca", "4g", 0, 0.25, 0.4692], ["Zr", "4a", 0.25, 0, 0], ["F", "8m", 0, 0.0845, 0.1594], ["F", "16o", 0.1818, 0.1289, 0.7291]], "relaxed_in": "r²SCAN", "starting_structure": "a calculated one from the Open Quantum Materials Database"}, "ground_state": {"method": "r²SCAN", "program": "dft", "energy_above_hull_meV_per_atom": 18, "magnetic_order": "none"}, "notes_on_the_results": {"notes": ["The structure's stability wasn't tested in HSE06. In r²SCAN a vibration at Γ is imaginary, at 37i cm⁻¹.", "The remaining notes are on the crystal's structure and ground state.", "The crystal lies 18 meV per atom above another structure of this formula, one from our own calculations in space group P2_1/m."]}, "run_times": {"this_property": ["HSE06 single point (16 atoms, 16 k-points): 9 s on 16 vCPUs (Intel Xeon).", "HSE06 DFPT permittivity and Born charges with their ground state (16 atoms, 16 k-points, further k-points of its own for the field's response): 38 s on 16 vCPUs (AMD EPYC).", "Together these used 13 vCPU-minutes."]}}